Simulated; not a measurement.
{"formula": "C19H15ClN2O", "space_group": "P-1", "property": "electric field gradients and quadrupole couplings", "method": {"name": "r²SCAN+rVV10", "program": "dft", "known_error": "In our tests on 74 crystals, 83 quadrupole couplings of various elements lay typically 10% from the measured ones, and within 25% four times in five, though small ones can be far off."}, "notes": ["The gradients are for atoms at rest. Vzz is the tensor's principal value of largest size. A coupling is the size of eQVzz/h, for the isotope's tabulated quadrupole moment Q (Stone, IAEA, INDC(NDS)-0833, 2021). A site's number counts its element's sites in the structure's order.", "Our tests had no ²H, and no ¹⁴N in a molecule. Where water or a CH₃, NH₃ or NH₄ group turns, a measured coupling is an average, and can be far smaller."], "caution": "Some of these results are doubtful; see the notes after them.", "structure": {"cell": {"a": 8.57, "b": 8.794, "c": 10.791, "alpha": 69.18, "beta": 85.23, "gamma": 79.19}, "sites": [["C", "2i", 0.0049, 0.1832, 0.4026], ["C", "2i", 0.0083, 0.221, 0.1318], ["C", "2i", 0.0117, 0.2437, 0.9904], ["C", "2i", 0.1382, 0.7053, 0.084], ["C", "2i", 0.1353, 0.7742, 0.7956], ["C", "2i", 0.1358, 0.7932, 0.6631], ["C", "2i", 0.1266, 0.3902, 0.7031], ["C", "2i", 0.1479, 0.1736, 0.3339], ["C", "2i", 0.1682, 0.7947, 0.1613], ["C", "2i", 0.1524, 0.1891, 0.2005], ["C", "2i", 0.1863, 0.4265, 0.5745], ["C", "2i", 0.1888, 0.2442, 0.8035], ["C", "2i", 0.2504, 0.57, 0.079], ["C", "2i", 0.3088, 0.7514, 0.23], ["C", "2i", 0.307, 0.3139, 0.5444], ["C", "2i", 0.3116, 0.1299, 0.7732], ["C", "2i", 0.3668, 0.1664, 0.6416], ["C", "2i", 0.39, 0.5249, 0.1501], ["C", "2i", 0.4203, 0.616, 0.2249], ["H", "2i", -0.0029, 0.8286, 0.4939], ["H", "2i", 0.0347, 0.4778, 0.7283], ["H", "2i", 0.0807, 0.8987, 0.1669], ["H", "2i", 0.141, 0.542, 0.4982], ["H", "2i", 0.2459, 0.7605, 0.8429], ["H", "2i", 0.2279, 0.4984, 0.0208], ["H", "2i", 0.259, 0.1518, 0.3833], ["H", "2i", 0.2639, 0.1823, 0.0443], ["H", "2i", 0.3314, 0.8223, 0.2887], ["H", "2i", 0.3547, 0.3432, 0.444], ["H", "2i", 0.3416, 0.9696, 0.9646], ["H", "2i", 0.4593, 0.0776, 0.6182], ["H", "2i", 0.483, 0.9289, 0.8533], ["H", "2i", 0.4742, 0.4175, 0.1472], ["H", "2i", 0.5292, 0.5812, 0.2803], ["O", "2i", 0.2934, 0.1734, 0.1392], ["N", "2i", 0.1509, 0.2118, 0.9377], ["N", "2i", 0.3728, -0.0151, 0.8693], ["Cl", "2i", 0.3163, 0.7848, 0.5775]], "relaxed_in": "r²SCAN+rVV10", "starting_structure": "a measured one from the Crystallography Open Database"}, "values": {"sites": {"C1": {"Vzz_1e21_V_per_m2": 2.94, "asymmetry": 0.2}, "C2": {"Vzz_1e21_V_per_m2": 1.35, "asymmetry": 0.58}, "C3": {"Vzz_1e21_V_per_m2": 3.04, "asymmetry": 0.27}, "C4": {"Vzz_1e21_V_per_m2": 2.1, "asymmetry": 0.68}, "C5": {"Vzz_1e21_V_per_m2": 2.83, "asymmetry": 0.23}, "C6": {"Vzz_1e21_V_per_m2": 3.28, "asymmetry": 0.91}, "C7": {"Vzz_1e21_V_per_m2": 2.59, "asymmetry": 0.3}, "C8": {"Vzz_1e21_V_per_m2": 2.12, "asymmetry": 0.16}, "C9": {"Vzz_1e21_V_per_m2": 2.89, "asymmetry": 0.19}, "C10": {"Vzz_1e21_V_per_m2": -3.27, "asymmetry": 0.26}, "C11": {"Vzz_1e21_V_per_m2": 2.27, "asymmetry": 0.09}, "C12": {"Vzz_1e21_V_per_m2": -1.96, "asymmetry": 0.63}, "C13": {"Vzz_1e21_V_per_m2": 2.9, "asymmetry": 0.16}, "C14": {"Vzz_1e21_V_per_m2": 3.15, "asymmetry": 0.04}, "C15": {"Vzz_1e21_V_per_m2": 3.01, "asymmetry": 0.11}, "C16": {"Vzz_1e21_V_per_m2": -2.66, "asymmetry": 0.75}, "C17": {"Vzz_1e21_V_per_m2": 1.66, "asymmetry": 0.52}, "C18": {"Vzz_1e21_V_per_m2": 3.07, "asymmetry": 0.11}, "C19": {"Vzz_1e21_V_per_m2": 3.41, "asymmetry": 0.01}, "H1": {"Vzz_1e21_V_per_m2": 2.86, "asymmetry": 0.05, "isotope": "2H", "quadrupole_coupling_size_MHz": 0.198, "highest_NQR_line_MHz": 0.151}, "H2": {"Vzz_1e21_V_per_m2": 2.87, "asymmetry": 0.07, "isotope": "2H", "quadrupole_coupling_size_MHz": 0.198, "highest_NQR_line_MHz": 0.152}, "H3": {"Vzz_1e21_V_per_m2": 2.85, "asymmetry": 0.07, "isotope": "2H", "quadrupole_coupling_size_MHz": 0.197, "highest_NQR_line_MHz": 0.151}, "H4": {"Vzz_1e21_V_per_m2": 2.92, "asymmetry": 0.08, "isotope": "2H", "quadrupole_coupling_size_MHz": 0.202, "highest_NQR_line_MHz": 0.155}, "H5": {"Vzz_1e21_V_per_m2": 2.85, "asymmetry": 0.08, "isotope": "2H", "quadrupole_coupling_size_MHz": 0.197, "highest_NQR_line_MHz": 0.152}, "H6": {"Vzz_1e21_V_per_m2": 2.87, "asymmetry": 0.05, "isotope": "2H", "quadrupole_coupling_size_MHz": 0.198, "highest_NQR_line_MHz": 0.151}, "H7": {"Vzz_1e21_V_per_m2": 2.91, "asymmetry": 0.07, "isotope": "2H", "quadrupole_coupling_size_MHz": 0.201, "highest_NQR_line_MHz": 0.154}, "H8": {"Vzz_1e21_V_per_m2": 1.45, "asymmetry": 0.38, "isotope": "2H", "quadrupole_coupling_size_MHz": 0.1, "highest_NQR_line_MHz": 0.084}, "H9": {"Vzz_1e21_V_per_m2": 2.88, "asymmetry": 0.06, "isotope": "2H", "quadrupole_coupling_size_MHz": 0.199, "highest_NQR_line_MHz": 0.152}, "H10": {"Vzz_1e21_V_per_m2": 2.88, "asymmetry": 0.06, "isotope": "2H", "quadrupole_coupling_size_MHz": 0.199, "highest_NQR_line_MHz": 0.152}, "H11": {"Vzz_1e21_V_per_m2": 3.75, "asymmetry": 0.17, "isotope": "2H", "quadrupole_coupling_size_MHz": 0.259, "highest_NQR_line_MHz": 0.205}, "H12": {"Vzz_1e21_V_per_m2": 2.88, "asymmetry": 0.09, "isotope": "2H", "quadrupole_coupling_size_MHz": 0.199, "highest_NQR_line_MHz": 0.154}, "H13": {"Vzz_1e21_V_per_m2": 3.47, "asymmetry": 0.19, "isotope": "2H", "quadrupole_coupling_size_MHz": 0.24, "highest_NQR_line_MHz": 0.192}, "H14": {"Vzz_1e21_V_per_m2": 2.89, "asymmetry": 0.05, "isotope": "2H", "quadrupole_coupling_size_MHz": 0.2, "highest_NQR_line_MHz": 0.152}, "H15": {"Vzz_1e21_V_per_m2": 2.82, "asymmetry": 0.05, "isotope": "2H", "quadrupole_coupling_size_MHz": 0.195, "highest_NQR_line_MHz": 0.149}, "O": {"Vzz_1e21_V_per_m2": 13.0, "asymmetry": 0.38, "isotope": "17O", "quadrupole_coupling_size_MHz": 8.02, "highest_NQR_line_MHz": 2.34}, "N1": {"Vzz_1e21_V_per_m2": -6.96, "asymmetry": 0.21, "isotope": "14N", "quadrupole_coupling_size_MHz": 3.44, "highest_NQR_line_MHz": 2.76}, "N2": {"Vzz_1e21_V_per_m2": -8.75, "asymmetry": 0.23, "isotope": "14N", "quadrupole_coupling_size_MHz": 4.32, "highest_NQR_line_MHz": 3.5}, "Cl": {"Vzz_1e21_V_per_m2": 35.0, "asymmetry": 0.07, "Vzz_axis": "towards a neighbouring C", "isotope": "35Cl", "quadrupole_coupling_size_MHz": 69.2, "highest_NQR_line_MHz": 34.6}}}, "ground_state": {"method": "r²SCAN+rVV10", "program": "dft", "energy_above_hull_meV_per_atom": 226, "magnetic_order": "none"}, "notes_on_the_results": {"notes": ["By Löwdin's projections, Cl's p orbital along the axis of Vzz holds 1.28 electrons, and the two across it 1.94 each on average. These counts move charge from anions to cations, so they compare only between sites with like neighbours, and to about 0.03 electron. In our tests such counts followed large changes of a gradient, but not always those of about 10%.", "Where the asymmetry is near 1, Vzz's sign and axis say little.", "The remaining notes are on the crystal's structure and ground state.", "Its volume ends 9% smaller and its cell's b ends 7% shorter than in the measured structure from which it began. The calculation leaves out thermal and zero-point expansion.", "In our tests on crystals of molecules, so narrow a gap in r²SCAN+rVV10 was typically 25 to 40% narrower than HSE06's, which may itself be too narrow."]}, "run_times": {"this_property": ["r²SCAN+rVV10 single point with electric field gradients (76 atoms, 72 k-points): 53 s on 16 vCPUs (Intel Xeon).", "r²SCAN+rVV10 single point (76 atoms, 72 k-points): 81 s on 16 vCPUs (Intel Xeon).", "Together these used 36 vCPU-minutes."]}}